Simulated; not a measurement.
{"formula": "Ca2Zn", "space_group": "I4/mmm", "property": "orbital make-up of the electronic states", "method": {"name": "r²SCAN, with Löwdin's projections of the states", "program": "our DFT code", "known_error": "In our tests on 61 crystals, our DFT code and VASP agreed within 0.05 eV on a centre and 1 point on a share nine times in ten, but another choice of orbitals often changes a share by 10 to 60% of itself, and typically moves a centre by 0.1 eV, or by 0.3 for an early metal's d and 0.7 for a metal's p."}, "notes": ["Our DFT code projects the states on free atoms' orbitals, made orthogonal by Löwdin's method, and our own script averages over energy, so counts and shares are approximate.", "A shell's centre is the mean energy of the middle 80% of its filled states, over all its element's atoms, and its marks are the means around their 10% and 90% points. Its count includes its share of the bonds, so a formally empty shell has one too.", "In our tests against measurement (in arXiv:1505.05245 and arXiv:2007.11150), r²SCAN put the d states of Zn and Cd 1.6 to 3.2 eV too high.", "Energies are from the Fermi level, and states are counted down to −17 eV. A shell may have gaps between its marks, so its centre is a mean and needn't be a level. Weight in a distant band can pull a mark far out, and the centre too.", "Densities of states are of both spins, and are converged to about 5%, except beside narrow peaks and in dips. Those at the Fermi level are averaged over about 0.1 eV, so beside a steep edge they take in its tail.", "The rest of the states lies in shells that aren't named, such as most elements' outer s, or in no orbital, as between the atoms. Most metals' empty p shells aren't projected on, so their neighbours' counts and shares take in part of that weight.", "The empty d shell of Ca is projected on for the shares, and not for the counts.", "The d shell of Ca is wide enough to take in part of the neighbours' states, so its weight at the Fermi level can be too high."], "caution": "The crystal's structure or ground state is in some doubt; see the notes after the results.", "structure": {"cell": {"a": 3.703, "c": 13.239}, "sites": [["Ca", "4e", 0, 0, 0.3661], ["Zn", "2a", 0, 0, 0]], "relaxed_in": "r²SCAN", "starting_structure": "a calculated one from the Open Quantum Materials Database"}, "values": {"filled_shells": {"Zn 3d": {"electrons_per_atom": 10.0, "centre_eV": -7.15, "lower_mark_eV": -7.2, "upper_mark_eV": -7.1}}, "states_at_the_fermi_level_per_eV_per_atom": 0.82, "mean_states_per_eV_per_atom_in_ranges_from_the_fermi_level": {"−1.5 to 0 eV": 0.62, "−0.3 to 0 eV": 0.71, "0 to 0.3 eV": 0.8, "0 to 1.5 eV": 0.81}, "shares_at_the_fermi_level_percent": {"Ca 3d": 62, "the rest": 37}, "states_at_the_fermi_level_per_eV_per_atom_of_its_element": {"Ca 3d": 0.77, "Zn 3d": 0.008}}, "ground_state": {"method": "r²SCAN", "program": "our DFT code", "energy_above_hull_meV_per_atom": 0, "magnetic_order": "none"}, "notes_on_the_results": {"notes": ["Within 1.5 eV of the Fermi level the density of states, per eV and atom and averaged over about 0.1 eV, is highest (1.44) at +1.35 eV. Within 1.5 eV of the Fermi level it is lowest (0.40) at −1.20 eV.", "The remaining notes are on the crystal's structure and ground state.", "Learned potentials relaxed some other structures of this formula and put them higher, and DFT didn't calculate them, so one may still be lower."]}, "run_times": {"this_property": ["Our DFT code, r²SCAN single point with density of states, 2 runs (3 atoms, 10×10×10 k-mesh, 18×18×18 k-mesh for the density of states): 19 to 26 s each on 4 vCPUs (AMD EPYC).", "Of these, the runs added for the analysis of the shells (methods run: r²SCAN) used 76 vCPU-seconds.", "Of these, the runs added for the analysis of the Fermi level (methods run: r²SCAN) used 1.7 vCPU-minutes.", "A calculation may also rest on runs that weren't added for it."]}}